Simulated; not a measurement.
{"formula": "Zr6C3O2N", "space_group": "C2/m", "property": "plasma frequency and Fermi velocity", "method": {"name": "r²SCAN", "program": "The DFT code and BoltzTraP2 26.3.1", "known_error": "In our tests on 28 metals, its plasma frequencies missed the measured ones by 13% in the median and were mostly too high, most of all in the magnets Fe and FeSn, at 1.7 and 2.6 times the measured."}, "notes": ["BoltzTraP2 interpolated the bands from 2737 irreducible k-points. The sums over the Fermi surface are at 300 K, without spin–orbit coupling. The plasma frequency is Drude's, unscreened. All electrons are taken to have one mean free path λ, which isn't calculated. Correlations that make electrons heavier are left out."], "structure": {"cell": {"a": 5.687, "b": 9.864, "c": 5.727, "beta": 109.37}, "sites": [["Zr", "4i", 0.2634, 0, 0.7599], ["Zr", "8j", 0.2497, 0.1619, 0.2346], ["C", "2a", 0, 0, 0], ["C", "4g", 0, 0.3331, 0], ["O", "4h", 0, 0.1666, 0.5], ["N", "2d", 0, 0.5, 0.5]], "relaxed_in": "r²SCAN", "starting_structure": "a calculated one from the Alexandria database"}, "values": {"plasma_frequency_eV": 4.8, "rms_fermi_velocity_1e5_m_per_s": 6.45, "resistivity_times_mean_free_path_1e-16_ohm_m2": 14.8, "lowest_plasma_frequency_eV": 3.65, "highest_plasma_frequency_eV": 5.39, "resistivity_times_mean_free_path_along_best_axis_1e-16_ohm_m2": 12.3, "resistivity_times_mean_free_path_along_worst_axis_1e-16_ohm_m2": 23.2}, "ground_state": {"method": "r²SCAN", "program": "dft", "energy_above_hull_meV_per_atom": 14, "magnetic_order": "none"}, "notes_on_the_results": {"notes": ["The plasma frequency is 5.39 eV along b, 5.17 normal to the bc plane and 3.65 along c, with a root mean square of 4.80. On their own k-mesh, these sums have 0.27 states per eV and atom at the Fermi level.", "The resistivity times λ is 12.3 × 10⁻¹⁶ Ω m² along b, 12.7 at 4° from the normal to the bc plane and 23.2 at 4° from c, with a harmonic mean of 14.8."]}, "run_times": {"this_property": ["r²SCAN single point with band energies, 8 runs (12 atoms, 288 k-points): from 11 s (bands at 150 k-points) to 26 s (bands at 1,368 k-points) on 16 vCPUs (AMD EPYC), summing to 2.6 min.", "BoltzTraP2, band interpolation and Boltzmann transport, 4 runs (12 atoms, 5 bands): from 8 s (424 irreducible k-points) to 49 s (2,737 irreducible k-points) on 4 vCPUs, summing to 77 s.", "Together these used 46 vCPU-minutes."]}}